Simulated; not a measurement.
{"formula": "Hf5TaFe4", "space_group": "P4/mmm", "property": "relaxed structure and formation energy", "method": {"name": "r²SCAN", "program": "our DFT code", "known_error": "On magnetic metals in our tests, it missed measured formation enthalpies by 0.08 eV per atom and volumes by 2% on average. Its competing phases and elements may have used any of our builds. Put on one zero, their energies agreed within 0.13 meV per atom in nine of ten, but about one magnetic run in fifty ended in another state."}, "notes": ["A learned potential took the relaxation's first steps, and DFT finished it. No distortion of lower symmetry was looked for, except any that an order of spins or orbitals brings, so the crystal may be unstable against one.", "The values with spin–orbit coupling rest on a further run, with no atom moved and the spins started along c. All the others leave it out. In our tests on six compounds, our DFT code and VASP differed by 0.01 eV per atom on average in the coupling's effect on the formation energy.", "The hull is built from a list of measured and predicted phases of these elements, in the same method. Most of those were relaxed by a learned potential and then loosely by DFT, which in a few left the potential's cell as it was.", "In our tests the cohesive energies of 22 transition metals missed by 0.4 eV per atom on average, and a compound carries its elements' errors in proportion.", "The states at the Fermi level are averaged over about 0.1 eV.", "A label such as Hf1 counts that element's sites, in the structure's order.", "The formation energy is relative to hcp Hf, bcc Ta and ferromagnetic bcc Fe.", "Our list of phases has no other structure of this formula, so none was compared.", "r²SCAN puts the magnetic metals Cr, Fe and Co too low in energy beside many of their compounds, so one that has been made can seem unstable, most of all where that element is among its competing phases. In our tests, the formation energies of CoSb, Co₂P, Zr₂Co, HfCo₂, FeGe, FeSi and Cr₃Si lay about 0.1 to 0.2 eV per atom above measured ones, but those of Pt's alloys with Cr or Fe (CrPt₃, FePt, FePt₃ and Fe₃Pt) lay about as far below.", "r²SCAN can give a metal moments that are too large, or that the real one lacks, and can choose the wrong order."], "structure": {"cell": {"a": 3.156, "c": 16.457}, "sites": [["Hf", "1a", 0, 0, 0], ["Hf", "2g", 0, 0, 0.1886], ["Hf", "2g", 0, 0, 0.3771], ["Ta", "1d", 0.5, 0.5, 0.5], ["Fe", "2h", 0.5, 0.5, 0.0948], ["Fe", "2h", 0.5, 0.5, 0.2847]], "relaxed_in": "r²SCAN", "before_relaxation": {"source": "a calculated one from the Alexandria database", "space_group": "P4/mmm", "cell": {"a": 3.141, "c": 16.579}, "sites": [["Hf", "1a", 0, 0, 0], ["Hf", "2g", 0, 0, 0.1894], ["Hf", "2g", 0, 0, 0.3786], ["Ta", "1d", 0.5, 0.5, 0.5], ["Fe", "2h", 0.5, 0.5, 0.0944], ["Fe", "2h", 0.5, 0.5, 0.283]]}}, "values": {"formation_energy_eV_per_atom": -0.071, "energy_above_hull_meV_per_atom": 84, "cohesive_energy_eV_per_atom": 5.91, "band_gap_eV": 0.0, "states_at_fermi_level_per_eV_per_atom": 0.51, "unenhanced_sommerfeld_coefficient_mJ_per_K2_per_mol_of_atoms": 1.21, "density_g_per_cm3": 13.14, "volume_Å3_per_atom": 16.39, "magnetic_order": "antiferromagnetic", "kind_of_order_is_decided_in_this_method": true, "net_moment_μB_per_formula_unit": 0.0, "formation_energy_with_spin_orbit_eV_per_atom": -0.083, "band_gap_with_spin_orbit_eV": 0.0, "states_at_fermi_level_with_spin_orbit_per_eV_per_atom": 0.52, "dimensions_of_bonding": 3, "is_polar": false, "nearest_neighbours_Å": {"Hf–Fe": 2.7, "Hf–Ta": 3.01}, "neighbours": {"Hf1": "8 Fe at 2.72 Å and 6 Hf (2 at 3.10 and 4 at 3.16 Å)", "Hf2": "8 Fe (4 at 2.71 and 4 at 2.73 Å) and 6 Hf (2 at 3.10 and 4 at 3.16 Å)", "Hf3": "4 Fe at 2.70 Å, 4 Ta at 3.01 Å and 5 Hf (1 at 3.10 and 4 at 3.16 Å)", "Ta": "8 Hf at 3.01 Å and 4 Ta at 3.16 Å", "Fe1": "8 Hf (4 at 2.71 and 4 at 2.72 Å) and 6 Fe (1 at 3.12, 1 at 3.13 and 4 at 3.16 Å)", "Fe2": "8 Hf (4 at 2.70 and 4 at 2.73 Å) and 5 Fe (1 at 3.13 and 4 at 3.16 Å)"}, "shortest_distances_of_other_pairs_Å": {"Ta–Fe": 3.54}, "lowest_mixture_of_other_formulas": [{"formula": "HfFe2", "space_group": "Fd-3m", "share_of_atoms": 0.6, "formation_energy_eV_per_atom": -0.256, "structure_is_from": "the Materials Project"}, {"formula": "Hf", "share_of_atoms": 0.3}, {"formula": "Ta", "space_group": "P-42_1m", "share_of_atoms": 0.1, "formation_energy_eV_per_atom": -0.01, "lies_below_the_elements_reference": true, "structure_is_from": "the Materials Project"}], "energy_above_that_mixture_meV_per_atom": 84}, "run_times": {"relaxation_and_ground_state": ["The learned potential PET-OMat, first guess at the structure, which DFT may not use (10 atoms): 11 s on 4 vCPUs (AMD EPYC).", "Our DFT code, r²SCAN single point, 18 runs (10 atoms): from 11 s (50 k-points, spin-polarised) to 3.2 min (512 k-points, spin-polarised) on 4 vCPUs, summing to 25 min.", "Our DFT code, r²SCAN single point, 22 runs (spin-polarised): from 15 s (20 atoms, 144 k-points, light settings) to 2.0 min (40 atoms, 128 k-points, light settings) on 16 vCPUs, summing to 16 min.", "Our DFT code, r²SCAN relaxation, 8 runs: from 6 s (10 atoms, 288 k-points, 5 steps) to 73 s (20 atoms, 144 k-points, spin-polarised, 5 steps) on 16 vCPUs (AMD EPYC), summing to 5.2 min.", "Our DFT code, r²SCAN single point, 3 runs (20 atoms, 200 k-points, spin-polarised, light settings): 60 s to 2.0 min each on 16 vCPUs, summing to 4.3 min.", "Our DFT code, r²SCAN single point (10 atoms, 288 k-points, spin-polarised, light settings): 57 s on 4 vCPUs (AMD EPYC).", "Our DFT code, r²SCAN single point with band energies (20 atoms, 256 k-points, bands at 113 k-points, spin-polarised): 81 s on 16 vCPUs (AMD EPYC).", "Our DFT code, r²SCAN single point with density of states (20 atoms, 81 k-points, 648-point k-mesh for the density of states, spin-polarised): 28 s on 16 vCPUs (AMD EPYC).", "Our DFT code, r²SCAN+SOC single point with density of states (20 atoms, 81 k-points, 648-point k-mesh for the density of states): 2.2 min on 16 vCPUs (AMD EPYC).", "Together these used 9.6 vCPU-hours."]}}